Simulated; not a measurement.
{"formula": "Cs2IBr7", "space_group": "I4/mmm", "property": "Bader charges", "method": {"name": "r²SCAN+rVV10, with Bader's analysis of the density", "program": "our DFT code", "known_error": "In our tests on over 100 crystals, our DFT code's and VASP's mean charges of an element differed by 0.01 e in the median, and by about 0.3 e at most, in perchlorates, where our DFT code's match a calculation with all the electrons."}, "notes": ["Sites are numbered by element in the order of the structure's list, and are given only where an element's atoms differ by 0.05 e or more.", "A Bader charge is not an oxidation state: in a salt it's usually smaller, and in an alloy it also counts how the atoms share the space.", "Our own script averages the atoms' charges, and gives any maximum of the density on a bond between two like atoms of a non-metal or metalloid to those atoms.", "The values leave out spin–orbit coupling.", "The remaining notes are on the crystal's structure and ground state.", "The gap of a halide in r²SCAN+rVV10 is typically 25 to 35% too narrow, by our tests.", "With spin–orbit coupling a gap in r²SCAN+rVV10 is usually too narrow, so it needn't be nearer the real one than the gap without."], "structure": {"cell": {"a": 8.298, "c": 11.741}, "sites": [["Cs", "4d", 0, 0.5, 0.25], ["I", "2a", 0, 0, 0], ["Br", "2b", 0, 0, 0.5], ["Br", "4e", 0, 0, 0.2826], ["Br", "8h", 0.2295, 0.2295, 0]], "relaxed_in": "r²SCAN+rVV10", "starting_structure": "a calculated one from the Alexandria database"}, "values": {"mean_charges_e": {"Cs": 0.9, "I": 0.78, "Br": -0.37}, "charges_of_unlike_sites_e": {"Br1": 0.04, "Br2": -0.42, "Br3": -0.44}, "mean_basin_volumes_Å3": {"Cs": 45.8, "I": 26.6, "Br": 39.9}}, "ground_state": {"method": "r²SCAN+rVV10", "program": "our DFT code", "energy_above_hull_meV_per_atom": 50, "magnetic_order": "none"}, "run_times": {"this_property": ["Our DFT code, r²SCAN+rVV10 single point with Bader charges (10 atoms, 5×5×5 k-mesh): 45 s on 4 vCPUs (Intel Xeon)."]}}